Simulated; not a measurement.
{"formula": "VAs2", "space_group": "C2/m", "property": "Bader charges", "method": {"name": "r²SCAN, with Bader's analysis of the density", "program": "our DFT code", "known_error": "In our tests on over 100 crystals, our DFT code's and VASP's mean charges of an element differed by 0.01 e in the median, and by about 0.3 e at most, in perchlorates, where our DFT code's match a calculation with all the electrons."}, "notes": ["Sites are numbered by element in the order of the structure's list, and are given only where an element's atoms differ by 0.05 e or more.", "A Bader charge is not an oxidation state: in a salt it's usually smaller, and in an alloy it also counts how the atoms share the space.", "Our own script averages the atoms' charges, and gives any maximum of the density on a bond between two like atoms of a non-metal or metalloid to those atoms.", "Electrons between the atoms, as in an electride, count as an atom's unless the density has a maximum there."], "structure": {"cell": {"a": 9.031, "b": 3.284, "c": 7.473, "beta": 119.94}, "sites": [["V", "4i", 0.1546, 0, 0.1946], ["As", "4i", 0.1475, 0, 0.5345], ["As", "4i", 0.4038, 0, 0.1039]], "relaxed_in": "r²SCAN", "starting_structure": "a calculated one from the Materials Project"}, "values": {"mean_charges_e": {"V": 1.13, "As": -0.57}, "charges_of_unlike_sites_e": {"As1": -0.41, "As2": -0.72}, "mean_basin_volumes_Å3": {"V": 9.8, "As": 19.1}}, "ground_state": {"method": "r²SCAN", "program": "our DFT code", "energy_above_hull_meV_per_atom": 7, "magnetic_order": "none"}, "run_times": {"this_property": ["Our DFT code, r²SCAN single point with Bader charges (6 atoms, 960 k-points): 17 s on 4 vCPUs (AMD EPYC)."]}}